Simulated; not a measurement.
{"formula": "C16H14N3O4Re", "space_group": "P2_1", "property": "orbital make-up of the electronic states", "method": {"name": "r²SCAN+rVV10, with Löwdin's projections of the states", "program": "our DFT code", "known_error": "In our tests on 61 crystals, our DFT code and VASP agreed within 0.05 eV on a centre and 1 point on a share nine times in ten, but another choice of orbitals often changes a share by 10 to 60% of itself, and typically moves a centre by 0.1 eV, or by 0.3 for an early metal's d and 0.7 for a metal's p."}, "notes": ["Our DFT code projects the states on free atoms' orbitals, made orthogonal by Löwdin's method, and our own script averages over energy, so counts and shares are approximate.", "A shell's centre is the mean energy of the middle 80% of its filled states, over all its element's atoms, and its marks are the means around their 10% and 90% points. Its count includes its share of the bonds, so a formally empty shell has one too.", "What a shell has below the lowest energy that is counted, as in the 2s bands of N, O and F, is left out, so its count can be short.", "Energies are from the valence-band top, and states are counted down to −12 eV. A shell may have gaps between its marks, so its centre is a mean and needn't be a level. Weight in a distant band can pull a mark far out, and the centre too.", "The shares of the highest filled and the lowest empty state are means over any states that are degenerate with them. Those within 0.3 eV can differ, since a flatter band nearby can outweigh that state.", "The rest of the states lies in shells that aren't named, such as most elements' outer s, or in no orbital, as between the atoms. Most metals' empty p shells aren't projected on, so their neighbours' counts and shares take in part of that weight.", "These states are calculated without spin–orbit coupling, which would split Re 5d."], "caution": "The crystal's structure or ground state is in some doubt; see the notes after the results.", "structure": {"cell": {"a": 6.615, "b": 14.151, "c": 8.648, "beta": 92.2}, "sites": [["N", "2a", 0.1533, 0, 0.047], ["N", "2a", 0.2012, 0.4274, 0.0378], ["N", "2a", 0.23, 0.8503, 0.6809], ["H", "2a", 0.0669, 0.2224, 0.2825], ["H", "2a", 0.0771, 0.6273, 0.6412], ["H", "2a", 0.0896, 0.8855, 0.3835], ["H", "2a", 0.1338, 0.6749, 0.8279], ["H", "2a", 0.1609, 0.3129, 0.6967], ["H", "2a", 0.2796, 0.7022, 0.4179], ["H", "2a", 0.3898, 0.0884, -0.0033], ["H", "2a", 0.4519, 0.7926, 0.4794], ["H", "2a", 0.4094, 0.9648, 0.4509], ["H", "2a", 0.3679, 0.8026, 0.9482], ["H", "2a", 0.4365, 0.4154, 0.2022], ["H", "2a", 0.4665, 0.6778, 0.5602], ["H", "2a", 0.4879, 0.2467, 0.7948], ["H", "2a", 0.4313, 0.5682, 0.7475], ["Re", "2a", 0.0016, 0.0075, 0.8193], ["C", "2a", 0.0682, 0.9432, 0.1522], ["C", "2a", 0.0843, 0.6922, 0.709], ["C", "2a", 0.1244, 0.3999, 0.8974], ["C", "2a", 0.1057, 0.6307, 0.1462], ["C", "2a", 0.146, 0.4985, 0.3739], ["C", "2a", 0.1586, 0.9299, 0.2987], ["C", "2a", 0.2228, 0.063, 0.7182], ["C", "2a", 0.2232, 0.7629, 0.6397], ["C", "2a", 0.2252, 0.3347, 0.8079], ["C", "2a", 0.3281, 0.0437, 0.0852], ["C", "2a", 0.3391, 0.975, 0.3372], ["C", "2a", 0.3626, 0.7328, 0.5176], ["C", "2a", 0.3788, 0.3916, 0.0899], ["C", "2a", 0.4075, 0.2974, 0.8631], ["C", "2a", 0.426, 0.0328, 0.2281], ["C", "2a", 0.4867, 0.3267, 1.0061], ["O", "2a", 0.1071, 0.8697, 0.802], ["O", "2a", 0.1668, 0.7069, 0.1279], ["O", "2a", 0.2345, 0.4899, 0.4916], ["O", "2a", 0.3644, 0.096, 0.6641]], "relaxed_in": "r²SCAN+rVV10", "starting_structure": "a measured one from the Crystallography Open Database"}, "values": {"filled_shells": {"N 2p": {"electrons_per_atom": 3.3, "centre_eV": -5.33, "lower_mark_eV": -9.5, "upper_mark_eV": -1.8}, "H 1s": {"electrons_per_atom": 0.6, "centre_eV": -6.2, "lower_mark_eV": -9.4, "upper_mark_eV": -4.1}, "Re 5d": {"electrons_per_atom": 5.6, "centre_eV": -3.03, "lower_mark_eV": -8.1, "upper_mark_eV": -0.9}, "C 2p": {"electrons_per_atom": 2.6, "centre_eV": -5.86, "lower_mark_eV": -9.3, "upper_mark_eV": -2.7}, "O 2p": {"electrons_per_atom": 4.5, "centre_eV": -5.73, "lower_mark_eV": -8.9, "upper_mark_eV": -0.9}}, "shares_within_0.3_eV_of_the_valence_band_top_percent": {"O 2p": 48, "C 2p": 21, "Re 5d": 13, "N 2p": 10, "H 1s": 3, "the rest": 4}, "shares_within_0.3_eV_of_the_conduction_band_bottom_percent": {"C 2p": 69, "N 2p": 24, "O 2p": 3, "Re 5d": 1, "the rest": 3}, "shares_of_the_highest_filled_state_percent": {"O 2p": 48, "C 2p": 21, "Re 5d": 13, "N 2p": 10, "H 1s": 3, "the rest": 4}, "shares_of_the_lowest_empty_state_percent": {"C 2p": 66, "N 2p": 26, "O 2p": 3, "Re 5d": 1, "the rest": 3}}, "ground_state": {"method": "r²SCAN+rVV10", "program": "our DFT code", "energy_above_hull_meV_per_atom": 240, "magnetic_order": "none"}, "notes_on_the_results": {"notes": ["The remaining notes are on the crystal's structure and ground state.", "Its volume ends 6% smaller than in the measured structure from which it began. The calculation leaves out thermal and zero-point expansion.", "In our tests on crystals of molecules, so narrow a gap in r²SCAN+rVV10 was typically 25 to 40% narrower than HSE06's."]}, "run_times": {"this_property": ["Our DFT code, r²SCAN+rVV10 single point with density of states (76 atoms, 36 k-points, 252-point k-mesh for the density of states): 7.0 min on 16 vCPUs (Intel Xeon)."]}}